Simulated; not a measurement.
{"formula": "YZnInSe3", "space_group": "Cmcm", "property": "refractive index and optical absorption", "method": {"name": "r²SCAN+rVV10 by independent particles, moved to HSE06's gap, without excitons, local fields, phonons or spin–orbit coupling", "program": "dft", "known_error": "In our tests on 54 crystals with direct gaps over 1.2 eV, it missed the refractive index measured below the gap by 3% on average, while Abbe numbers were about a quarter too high, and absorption near the edge was often only half the measured."}, "notes": ["The onsets share the error of HSE06's gap. In our tests on 150 semiconductors to which it gave 1 to 4 eV, HSE06 missed the measured gap by 0.3 eV on average, and was up to about 1 eV too narrow in ionic ones.", "Coordinates of k are in the reciprocal axes of the conventional cell.", "The remaining notes are on the crystal's structure and ground state.", "The gap in r²SCAN+rVV10 is typically 20 to 30% too narrow, by our tests."], "values": {"refractive_index_at_long_wavelengths": 2.79, "electronic_permittivity": 7.79, "refractive_index_at_589_nm": 3.12, "refractive_index_at_589_nm_by_polarisation": {"along a": 3.12, "along b": 3.18, "along c": 3.05}, "birefringence_at_long_wavelengths": 0.058, "birefringence_at_589_nm": 0.134, "abbe_number": null, "onset_of_direct_absorption_at_1_per_μm_eV": 2.38, "onset_above_band_gap_eV": 0.2, "onset_of_direct_absorption_at_10_per_μm_eV": 3.1, "direct_absorption_at_589_nm_per_μm": 0, "efficiency_of_an_ideal_solar_cell_0.5_μm_thick_by_direct_absorption_percent": 13.6}, "structure": {"cell": {"a": 4.067, "b": 14.257, "c": 10.819}, "sites": [["Y", "4a", 0, 0, 0], ["Zn", "4c", 0, 0.4617, 0.25], ["In", "4c", 0, 0.7504, 0.25], ["Se", "4c", 0, 0.0675, 0.25], ["Se", "8f", 0, 0.3673, 0.0628]], "relaxed_in": "r²SCAN+rVV10", "starting_structure": "a calculated one from the Open Quantum Materials Database"}, "ground_state": {"method": "r²SCAN+rVV10", "program": "dft", "energy_above_hull_meV_per_atom": 60, "magnetic_order": "none"}, "notes_on_the_results": {"notes": ["Every transition is moved up by 0.35 eV, which makes the least direct gap 2.19 eV, as in HSE06. That is also its band gap, to within 0.02 eV.", "The transition across r²SCAN+rVV10's least direct gap, at the zone-boundary point k = (0, 1, 0), is weak: its Kane energy 2|p|²/m is 0.02 eV, as a mean over polarisations (0.00 along a, 0.05 along b and 0.00 along c). The first transition at that point whose mean Kane energy is 1 eV or more lies 0.29 eV higher.", "Some polarisation reaches 1 per μm at 2.34 eV, and at 2.79 eV all of them do, a spread of 0.45 eV. By axis, it is first reached at 2.79 eV along a, 2.34 eV along b and 2.45 eV along c.", "Up to 9 eV, the mean ε₂, smoothed, has a peak of 16 at 4.4 eV.", "The mean index rises by 0.3191 from 656 to 486 nm, for an Abbe number of 6.6, which doesn't count, since the crystal absorbs at or near those wavelengths.", "Sunlight (AM1.5G) offers 11.0 mA/cm² above the band gap of 2.18 eV, of which a film 500 nm thick on a mirror, with no reflection at its front, absorbs 7.9. With only the radiative loss of a perfect absorber with that gap, a film's efficiency would be 13.6%."]}, "run_times": {"this_property": ["HSE06 single point with band energies (12 atoms, 48 k-points, bands at 2 k-points): 53 s on 16 vCPUs (AMD EPYC).", "r²SCAN+rVV10 single point with independent-particle optics, 2 runs (12 atoms, 81 k-points): 38 s (1 k-point for the optics, 32 empty bands) and 10 min (67 empty bands) on 4 vCPUs (AMD EPYC).", "Together these used 58 vCPU-minutes."]}}